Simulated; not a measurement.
{"formula": "Ti3Pt4Sb4", "space_group": "I-42m", "property": "band gap", "method": {"name": "HSE06, without phonons or spin–orbit coupling, but for the values that name the coupling", "program": "dft", "known_error": "In our tests on nine compounds of Pd, Pt or Ir without moments, none an oxide, fluoride or chloride, HSE06 missed the measured gap by 0.3 eV on average, either way."}, "notes": ["The change that spin–orbit coupling makes to the gap is from HSE06 made self-consistent with it.", "Coordinates of k are in the reciprocal axes of the conventional cell."], "values": {"band_gap_eV": 1.43, "gap_type": "indirect", "valence_top_at": "zone-boundary point k = (0.5, 0.5, 0.5)", "conduction_bottom_at": "zone-boundary point k = (0, 0, 1)", "least_direct_gap_eV": 1.71, "least_direct_gap_at": "Γ", "band_gap_with_spin_orbit_eV": 1.36, "least_direct_gap_with_spin_orbit_eV": 1.61}, "structure": {"cell": {"a": 6.207, "c": 12.18}, "sites": [["Ti", "2a", 0, 0, 0], ["Ti", "4d", 0, 0.5, 0.25], ["Pt", "8i", 0.2319, 0.2319, 0.1309], ["Sb", "4c", 0, 0.5, 0], ["Sb", "4e", 0, 0, 0.2684]], "relaxed_in": "r²SCAN", "starting_structure": "a calculated one from the Open Quantum Materials Database"}, "ground_state": {"method": "r²SCAN", "program": "dft", "energy_above_hull_meV_per_atom": 0, "band_gap_eV": 0.9, "band_gap_with_spin_orbit_eV": 0.86, "magnetic_order": "none"}, "run_times": {"this_property": ["HSE06 single point with band energies, 2 runs (11 atoms): 17 s (16 k-points, bands at 1 k-point) and 64 s (75 k-points, bands at 5 k-points) on 16 vCPUs (AMD EPYC).", "HSE06+SOC single point with band energies (11 atoms, 16 k-points, bands at 1 k-point): 2.5 min on 16 vCPUs (AMD EPYC).", "Together these used 61 vCPU-minutes."]}}